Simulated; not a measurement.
{"formula": "Ca3Al2Si3O12", "space_group": "Ia-3d", "property": "sound speeds, the Debye temperature, and rough estimates of the thermal conductivity", "method": {"name": "Christoffel's equation for sound, starting from the crystal as relaxed in rev-vdW-DF2", "program": "VASP 6.6.1", "run_in": "rev-vdW-DF2", "by_quantity": ["Debye temperature, longitudinal speed of sound, transverse speed of sound: rev-vdW-DF2, from the elastic constants"], "in_general": "The elastic constants, from strained cells in the ground state's own method, give the speeds and the Debye temperature. Cahill's model gives the conductivity of a glass, and Slack's formula a rough one for the crystal, with no scattering calculated and the anharmonicity guessed from Poisson's ratio. In our test on 51 measured crystals, with r²SCAN's elastic constants, Slack's was typically off by a factor of 2.6, either way. The ground state's own program gives the stresses. Our own scripts fit the elastic constants to them, and apply the published formulas."}, "values": {"longitudinal_sound_speed_of_a_polycrystal_in_km/s": 9.13, "shear_sound_speed_of_a_polycrystal_in_km/s": 5.35, "Debye_mean_of_the_sound_speeds_in_km/s": 5.93, "highest_sound_speed_in_any_direction_in_km/s": 9.27, "lowest_sound_speed_in_any_direction_in_km/s": 5.23, "acoustic_impedance_of_a_polycrystal_in_MRayl": 32.5, "Debye_temperature_from_the_elastic_constants_in_K": 806, "least_lattice_thermal_conductivity_at_300_K_by_Cahill's_model_in_W/(m_K)": 1.58, "lattice_thermal_conductivity_at_300_K_by_Slack's_formula_in_W/(m_K)": 7.1}, "structure": {"cell": {"a": 11.886}, "sites": [["Ca", "24c", 0.125, 0, 0.25], ["Al", "16a", 0, 0, 0], ["Si", "24d", 0.375, 0, 0.25], ["O", "96h", 0.0378, 0.046, 0.6512]], "relaxed_in": "rev-vdW-DF2", "starting_structure": "a measured one from the Crystallography Open Database"}, "notes_on_the_results": {"notes": ["Sound, from the elastic constants by VASP's rev-vdW-DF2: in a polycrystal 9.13 km/s lengthwise and 5.35 in shear, from a bulk modulus of 161 GPa, a shear modulus of 102 GPa and a density of 3.56 g/cm³. Its acoustic impedance is 32.5 MRayl.", "The three waves' speeds in km/s are 9.27, 5.23 and 5.23 along a. Over all directions they range from 5.23 to 9.27.", "Debye temperature: 806 K, from a mean speed of 5.93 km/s, which is over the single crystal's directions and weights the slowest waves most.", "Cahill's model gives 1.58 W/(m K) at 300 K for the conductivity that its lattice would have as a glass, which is roughly the least that it could have.", "Slack's formula gives 7.1 W/(m K) at 300 K, for 80 atoms in the primitive cell and a Grüneisen parameter of 1.45, which is only guessed from Poisson's ratio, 0.24. No scattering of phonons was calculated."]}, "run_times": {"this_calculation": ["The learned potential PET-OMat, finite-difference Hessian to precondition DFT's relaxation, 2 runs (80 atoms): 19 to 20 s each on 4 vCPUs (AMD EPYC).", "VASP, rev-vdW-DF2 relaxation in a fixed cell for the elastic constants, 2 runs (80 atoms, 3×3×3 k-mesh, 3 steps): 20 to 22 min each on 32 vCPUs.", "Together these used 23 vCPU-hours."]}}